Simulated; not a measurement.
{"formula": "Tl2Pt2O7", "space_group": "Fd-3m", "property": "dielectric response", "method": {"name": "r²SCAN perturbation theory, at 0 K", "program": "dft", "known_error": "In our tests against measurements, in r²SCAN, electronic permittivities over 5, in transition metals' compounds, were typically 16% too high (12 crystals), and static ones under 20 in those compounds were 13% off (10, mostly measured at room temperature)."}, "notes": ["In our tests on crystals that have gaps under 1.5 eV and no Pb or Bi, the electronic permittivity was up to 40% off.", "The indices and the reflectance, at normal incidence, hold well below the gap and above the vibrations, and the polarisability is by Clausius and Mossotti's relation.", "Tensors have x along a and y in the plane of a and b, and a Born tensor is that of the atom at its site's listed position, with a row for each direction of the field. An element's sites are numbered in the structure's order.", "The listed frequencies are harmonic, at Γ and transverse, with each degenerate set given once. Stability away from Γ wasn't calculated.", "The values leave out spin–orbit coupling.", "The remaining notes are on the crystal's structure and ground state.", "With spin–orbit coupling a gap in r²SCAN is usually too narrow, so it needn't be nearer the real one than the gap without."], "caution": "Some of these results are doubtful; see the notes after them.", "structure": {"origin_choice": 2, "cell": {"a": 10.188}, "sites": [["Tl", "16c", 0, 0, 0], ["Pt", "16d", 0.5, 0.5, 0.5], ["O", "8a", 0.125, 0.125, 0.125], ["O", "48f", 0.4153, 0.125, 0.125]], "relaxed_in": "r²SCAN", "starting_structure": "a calculated one from the Materials Project"}, "values": {"static_permittivity": 15.7, "electronic_permittivity": 8.63, "ionic_permittivity": 7.05, "refractive_index": 2.94, "principal_refractive_indices": [2.938, 2.938, 2.938], "birefringence": 0.0, "reflectance_below_the_gap": 0.242, "electronic_polarisability_Å3_per_formula_unit": 22.6, "static_permittivity_tensor": [[15.7, 0, 0], [0, 15.7, 0], [0, 0, 15.7]], "electronic_permittivity_tensor": [[8.63, 0, 0], [0, 8.63, 0], [0, 0, 8.63]], "born_charges_e": [{"site": "Tl", "mean": 3.8}, {"site": "Pt", "mean": 1.62, "tensor": [[1.62, -0.5, -0.5], [-0.5, 1.62, -0.5], [-0.5, -0.5, 1.62]]}, {"site": "O1", "mean": -2.46}, {"site": "O2", "mean": -1.4, "tensor": [[-0.59, 0, 0], [0, -1.81, -0.94], [0, -0.94, -1.81]]}], "infrared_active_frequencies_cm-1": [96, 108, 204, 364, 434, 564, 646], "permittivity_that_each_adds": [1.61, 3.42, 0.01, 0.37, 0.79, 0.06, 0.8], "other_optical_frequencies_cm-1": [64, 85, 183, 199, 201, 242, 243, 314, 375, 394, 439, 472, 476, 529, 574, 673, 684, 719], "highest_polar_longitudinal_frequency_cm-1": 679}, "ground_state": {"method": "r²SCAN", "program": "dft", "energy_above_hull_meV_per_atom": 0, "magnetic_order": "none"}, "notes_on_the_results": {"notes": ["The k-mesh may be coarse for the vibrations. It wasn't refined further, since a small error in their forces would change the static permittivity by under 4%.", "The least direct gap is only 1.06 eV in r²SCAN, whose gaps are usually too narrow, so the electronic permittivity and the figures that grow with it may be too large. In our tests r²SCAN's ε∞ was 7% above measurement in GaAs, but 29% in Cu₂O, whose band edge has d states.", "Of the 7.05 that the ions add to the mean permittivity, 3.42 comes from the vibration at 108 cm⁻¹ (kinetic energy 75% Tl and 22% Pt), 1.61 from that at 96 cm⁻¹ (67% Tl and 26% Pt) and 0.80 from that at 646 cm⁻¹ (93% O). The polar vibrations' mean frequency, weighted by what each adds and taken over inverse squares, is 122 cm⁻¹.", "The lowest optical vibration's kinetic energy is 99% Tl, and the highest one's 100% O.", "The structure's symmetry forbids piezoelectricity.", "The remaining notes are on the crystal's structure and ground state.", "In our tests on compounds of Rh, Ir, Pd, Pt or Au with oxygen or a halogen, so narrow a gap in r²SCAN was typically 45 to 65% narrower than HSE06's, which may itself be too wide."]}, "run_times": {"this_property": ["r²SCAN DFPT Γ-point phonons, permittivity and Born charges with their ground state (22 atoms, 5×5×5 k-mesh, further k-points of its own for the field's response): 84 s on 16 vCPUs (AMD EPYC)."]}}